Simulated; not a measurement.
{"formula": "ScPO4", "space_group": "I4_1/amd", "property": "point defect", "of": {"defect": "C on O's site"}, "method": {"name": "HSE06 supercell at one k-point, with the atoms held where r²SCAN left them after a search in PBEsol, and corrected for its size", "program": "VASP 6.6.1, with our DFT code for the band gap and the permittivities, and pydefect 0.10.1 for the correction"}, "notes": ["Charges from +4 to −2 were calculated, in a supercell of 96 atoms whose images lie 11.0 Å apart. There, at one mean-value k-point, away from Γ, VASP relaxed 24 defect structures with PBEsol, and then, with r²SCAN, the best at each charge that the defect held. A relaxation stops, often at its first step in the second functional, once it is predicted to gain under 4 meV more in the first or 8 meV in the second, and that gain is counted. One that runs out of steps may have up to 50 meV left. The size correction (after Kumagai and Oba) uses a static permittivity of 10.2 to 12.7 by axis.", "The remaining notes are on the crystal's structure and ground state.", "The gap in r²SCAN is typically 20 to 30% too narrow, by our tests."], "caution": "Some of these results are doubtful; see the notes after them.", "values": {"host_band_gap_eV": 6.7, "stable_charges": [4, 2, 1, 0, -1, -2], "further_charges_may_be_stable": true, "transition_levels": [{"charges": "+4/+2", "above_valence_band_eV": 1.91, "below_conduction_band_eV": 4.79}, {"charges": "+2/+1", "above_valence_band_eV": 2.22, "below_conduction_band_eV": 4.48}, {"charges": "+1/0", "above_valence_band_eV": 2.75, "below_conduction_band_eV": 3.95}, {"charges": "0/-1", "above_valence_band_eV": 3.7, "below_conduction_band_eV": 2.99}, {"charges": "-1/-2", "above_valence_band_eV": 4.78, "below_conduction_band_eV": 1.92}]}, "structure": {"origin_choice": 2, "cell": {"a": 6.591, "c": 5.793}, "sites": [["Sc", "4a", 0, 0.75, 0.125], ["P", "4b", 0, 0.25, 0.375], ["O", "16h", 0, 0.0698, 0.2065]], "relaxed_in": "r²SCAN", "starting_structure": "a measured one from the Crystallography Open Database"}, "ground_state": {"method": "r²SCAN", "program": "our DFT code", "energy_above_hull_meV_per_atom": 0, "magnetic_order": "none"}, "notes_on_the_results": {"notes": ["VASP then ran HSE06 on eight of the defect's structures and on the perfect cell, with the atoms held. Those are the states that were stable in r²SCAN or might become so, and the hybrid hasn't tested any other charge. The valence-band top is the perfect cell's highest level, moved by r²SCAN's step from its k-point to the true top, and the gap of 6.7 eV is HSE06's by our DFT code.", "As the Fermi level rises through the gap, the defect's charge goes from +4 to +2, then +1, then 0, then −1, then −2. (+4/+2) lies 1.91 eV above the valence-band top and 4.79 eV below the conduction-band bottom. It takes more than one electron at once (negative U), and there the charge +3 lies 0.74 eV higher. (+2/+1) lies 2.22 eV above the valence-band top and 4.48 eV below the conduction-band bottom. (+1/0) lies 2.75 eV above the valence-band top and 3.95 eV below the conduction-band bottom. (0/−1) lies 3.70 eV above the valence-band top and 2.99 eV below the conduction-band bottom. (−1/−2) lies 4.78 eV above the valence-band top and 1.92 eV below the conduction-band bottom.", "Counting from the valence-band top, the study from r²SCAN's energies, in the same gap, has (+4/+2) at 1.81 eV; (+2/+1) at 1.92 eV; (+1/0) at 2.57 eV; (0/−1) at 3.66 eV; (−1/−2) at 4.70 eV.", "At a charge of −2, it has 1 P at 1.60 Å and 2 Sc at 2.03 to 2.10 Å, where O had 1 P at 1.54 Å and 2 Sc at 2.16 to 2.26 Å. At a charge of −1, with one unpaired electron and 74% of the atoms' spin on one C, it has 1 P at 1.65 Å and 2 Sc at 2.10 to 2.20 Å, where O had 1 P at 1.54 Å and 2 Sc at 2.16 to 2.26 Å. At a charge of 0, with two unpaired electrons and 69% of the atoms' spin on one C, it has 1 P at 1.70 Å and 2 Sc at 2.19 to 2.42 Å, where O had 1 P at 1.54 Å and 2 Sc at 2.16 to 2.26 Å. At a charge of +1, with one unpaired electron and 76% of the atoms' spin on one C, it has 1 O at 1.48 Å, 1 P at 1.75 Å and 1 Sc at 2.17 Å, where O had 1 P at 1.54 Å and 2 Sc at 2.16 to 2.26 Å (of which 1 Sc is now 2.93 Å away), and lies 0.7 Å off the site. At a charge of +2, it has 2 O at 1.53 Å, 1 P at 1.83 Å and 1 Sc at 2.17 Å, where O had 1 P at 1.54 Å and 2 Sc at 2.16 to 2.26 Å (of which 1 Sc is now 3.25 Å away), and lies 0.9 Å off the site.", "At a charge of +4, HSE06 leaves a force of 1.1 eV/Å, net of any in the perfect cell, on an atom, so that state might gain up to some tenths of an eV by relaxing.", "No charge more positive than +4 was calculated, though it may reach one, so a level may be missing. Each charge's spin was chosen at a k-point that splits degenerate levels, and in PBEsol unless another came close there, so a higher one may be the true one. Only the nearest neighbours are listed, so longer bonds may be left out.", "HSE06 often makes so wide a gap too narrow, by a few tenths of an eV or, in the widest, by over 2 eV, so levels may lie further from one edge or both than is given, and one just inside the true gap may be missed."], "on_the_method": {"known_error": "Only two deep acceptors' levels were checked, which were 0.06 and 0.13 eV deeper than measured."}}, "run_times": {"this_property": ["Our DFT code, r²SCAN single point (12 atoms, 72 k-points): 6 s on 4 vCPUs (Intel Xeon Platinum 8375C).", "Our DFT code, HSE06 single point with band energies (12 atoms, 45 k-points, bands at 3 k-points): 20 s on 16 vCPUs (AMD EPYC).", "Our DFT code, r²SCAN single point with band energies (12 atoms, 192 k-points, bands at 4 k-points): 6 s on 4 vCPUs (AMD EPYC).", "Our DFT code, r²SCAN DFPT Γ-point phonons, permittivity and Born charges with their ground state (12 atoms, 72 k-points, further k-points of its own for the field's response): 12 s on 16 vCPUs (Intel Xeon).", "pydefect, finite-size charge corrections, 38 runs: 2 to 4 s each on 4 vCPUs, summing to 96 s.", "Its runs, timed or not, include those on the perfect crystal, and the semilocal search for the defect's structures."]}}